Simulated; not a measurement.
{"formula": "Cs4BeH6", "space_group": "Cm", "property": "band gap", "method": {"name": "HSE06, without phonons or spin–orbit coupling, but for the values that name the coupling", "program": "dft", "known_error": "In our tests on 150 semiconductors to which it gave 1 to 4 eV, HSE06 missed the measured gap by 0.3 eV on average, and was up to about 1 eV too narrow in ionic ones."}, "notes": ["HSE06's band edges were sought on its k-mesh, at points where the ground state's bands lie at or near their edges, and where its own levels pointed to a narrower gap. So a place that symmetry doesn't fix is usually taken from those bands, and is only rough.", "Coordinates of k are in the reciprocal axes of the conventional cell."], "values": {"band_gap_eV": 4.0, "gap_type": "indirect", "valence_top_at": "near k = (0.04, 0.49, −0.02)", "conduction_bottom_at": "zone-boundary point k = (0.5, 0.5, −0.5)", "least_direct_gap_eV": 4.05, "least_direct_gap_at": "zone-boundary point k = (0.5, 0.5, −0.5)", "band_gap_with_spin_orbit_eV": 3.99}, "structure": {"cell": {"a": 11.535, "b": 5.872, "c": 8.925, "beta": 117.92}, "sites": [["Cs", "2a", 0, 0, 0], ["Cs", "2a", 0.2098, 0, 0.739], ["Cs", "2a", 0.4409, 0, 0.5093], ["Cs", "2a", 0.7587, 0, 0.1884], ["Be", "2a", 0.7518, 0, 0.5462], ["H", "2a", 0.2904, 0, 0.1134], ["H", "2a", 0.51, 0, 0.8829], ["H", "2a", 0.7393, 0, 0.7012], ["H", "2a", 0.8911, 0, 0.5847], ["H", "4b", 0.1871, 0.2969, 0.4454]], "relaxed_in": "r²SCAN+rVV10", "starting_structure": "a calculated one from the Alexandria database"}, "ground_state": {"method": "r²SCAN+rVV10", "program": "dft", "energy_above_hull_meV_per_atom": 60, "band_gap_eV": 3.37, "magnetic_order": "none"}, "notes_on_the_results": {"notes": ["The gap with spin–orbit coupling is HSE06's, less the 0.01 eV that the coupling takes from the gap in r²SCAN on this structure.", "The remaining notes are on the crystal's structure and ground state.", "The crystal's relaxation began in space group Cc with 22 atoms in the primitive cell, and ended within 0.03 Å of the higher symmetry of space group Cm."]}, "run_times": {"this_property": ["HSE06 single point with band energies (11 atoms, 30 k-points, bands at 5 k-points): 12 s on 16 vCPUs (Intel Xeon).", "r²SCAN single point, 2 runs (11 atoms): 18 s (45 k-points) and 39 s (192 k-points) on 4 vCPUs (Intel Xeon).", "r²SCAN single point with band energies (11 atoms, 45 k-points, bands at 87 k-points): 9 s on 16 vCPUs (Intel Xeon).", "r²SCAN single point with band energies, 2 runs (11 atoms, 45 k-points): 26 s (bands at 15 k-points) and 30 s (bands at 38 k-points) on 4 vCPUs (Intel Xeon).", "r²SCAN+SOC single point with band energies (11 atoms, 45 k-points, with a search for the band edges over many further k-points): 32 s on 16 vCPUs (Intel Xeon).", "Together these used 22 vCPU-minutes.", "Of these, the runs added for a study of the band edges with spin–orbit coupling (methods run: r²SCAN, r²SCAN+SOC) used 18 vCPU-minutes.", "A calculation may also rest on runs that weren't added for it."]}}